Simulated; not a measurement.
{"formula": "Ag2InF5", "space_group": "Cmcm", "property": "elastic stiffness", "method": {"name": "r²SCAN, from the stresses under small strains with the atoms relaxed, at 0 K", "program": "dft", "known_error": "In our tests of r²SCAN on semiconductors and insulators without moments, the bulk modulus was typically 6% from the measured one (167 crystals), and the shear modulus 4%, mostly too high (57)."}, "notes": ["The remaining notes are on the crystal's structure and ground state.", "r²SCAN puts Cu's and Ag's filled d levels too high, so such a compound's gap is typically 1 to 2 eV too narrow, and can close."], "caution": "Some of these results are doubtful; see the notes after them.", "values": {"bulk_modulus_GPa": null, "shear_modulus_GPa": null, "young_modulus_GPa": null, "poisson_ratio": null, "elastically_stable": null, "elastic_constants_GPa": null, "density_g_per_cm3": 5.11}, "structure": {"cell": {"a": 4.228, "b": 12.565, "c": 10.418}, "sites": [["Ag", "8f", 0, 0.1264, 0.1054], ["In", "4c", 0, 0.827, 0.25], ["F", "4c", 0, 0.3081, 0.25], ["F", "8f", 0, 0.058, 0.6122], ["F", "8f", 0, 0.2901, 0.6091]], "relaxed_in": "r²SCAN", "starting_structure": "a calculated one from the Alexandria database"}, "ground_state": {"method": "r²SCAN", "program": "dft", "energy_above_hull_meV_per_atom": 59, "magnetic_order": "none"}, "notes_on_the_results": {"notes": ["A strain of about 1% moves atoms by up to 0.43 Å, too far for the stresses to be taken as linear in it, so there are no reliable elastic constants. The crystal is very soft along that motion, or unstable. Atoms of the site F3, counting that element's sites in the structure's order, move furthest, one of them roughly along [011], under the strain ε₁ = +1%, ε₄ = +1.5% (x along a and y in the plane of a and b).", "A linear fit to the stresses all the same gives, in GPa, C₁₁ = 115, C₁₂ = 50.5, C₁₃ = 19.6, C₂₂ = 96.3, C₂₃ = 32.2, C₃₃ = 51.8, C₄₄ = −3.3, C₅₅ = 2.7, C₆₆ = −6.9 (atoms relaxed under strains of about 1%, x along a and y in the plane of a and b). By those the crystal would be mechanically unstable, but such a fit can't show that it is. These numbers may be far off, and don't count as results.", "The remaining notes are on the crystal's structure and ground state.", "The crystal lies 59 meV per atom above another structure of this formula, one from Alexandria in space group Pnma."]}, "run_times": {"this_property": ["r²SCAN relaxation in a fixed cell for the elastic constants, 6 runs (16 atoms, 80 k-points): from 15 s (5 steps) to 30 s (8 steps) on 16 vCPUs, summing to 2.1 min."]}}